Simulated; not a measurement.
{"formula": "Cs4OI2", "space_group": "I4/mmm", "property": "effective masses", "method": {"name": "r²SCAN+rVV10 without spin–orbit coupling or phonons, as the bare bands' conductivity masses, averaged over each edge's carriers at 300 K", "program": "The DFT code and BoltzTraP2 26.3.1", "known_error": "In our tests against HSE06 with spin–orbit coupling, r²SCAN's mean masses were 8% off for the electrons of 12 semiconductors and 13% off for the holes of nine, which were mostly too light."}, "notes": ["A carrier's mass is the harmonic mean over directions.", "The distance to the next band is the least at one k-point, among the states within 0.1 eV of the edge.", "Values are capped at 50 mₑ. A heavier mass is only rough, and the interpolation's noise can make it far too light.", "The remaining notes are on the crystal's structure and ground state.", "The gap in r²SCAN+rVV10 is typically 20 to 30% too narrow, by our tests."], "values": {"electron_mass_mₑ": 0.38, "electron_masses_by_direction_mₑ": {"in the ab plane": 0.35, "along c": 0.46}, "electron_density_of_states_mass_mₑ": 0.38, "effective_density_of_conduction_states_at_300_K_per_cm3": 5.8e+18, "conduction_bottom_at": "Γ", "distance_to_the_next_conduction_band_eV": 0.52, "hole_mass_mₑ": 1.2, "hole_masses_by_direction_mₑ": {"in the ab plane": 0.79, "along c": "over 50"}, "hole_density_of_states_mass_mₑ": 6.0, "effective_density_of_valence_states_at_300_K_per_cm3": 3.7e+20, "valence_top_at": "Γ", "distance_to_the_next_valence_band_eV": 0.0}, "structure": {"cell": {"a": 5.8, "c": 18.885}, "sites": [["Cs", "4c", 0, 0.5, 0], ["Cs", "4e", 0, 0, 0.1477], ["O", "2a", 0, 0, 0], ["I", "4e", 0, 0, 0.3572]], "relaxed_in": "r²SCAN+rVV10", "starting_structure": "a calculated one from the Open Quantum Materials Database"}, "ground_state": {"method": "r²SCAN+rVV10", "program": "dft", "energy_above_hull_meV_per_atom": 42, "magnetic_order": "none"}, "notes_on_the_results": {"notes": ["Holes, whose edge lies at Γ: 0.79 mₑ in the ab plane and over 1100 along c, with a harmonic mean of 1.19. Their density-of-states mass, with all bands and valleys, is 6.01 mₑ. Two bands meet at the edge, to within 5 meV."]}, "run_times": {"this_property": ["r²SCAN+rVV10 single point with band energies, 2 runs (7 atoms, 32 k-points): 8 s (bands at 20 k-points) and 12 s (bands at 1 k-point) on 4 vCPUs (Intel Xeon).", "r²SCAN+rVV10 single point with band energies, 5 runs (7 atoms, 32 k-points): from 11 s (bands at 103 k-points) to 19 s (bands at 320 k-points) on 16 vCPUs (Intel Xeon), summing to 77 s.", "BoltzTraP2, band interpolation and Boltzmann transport (7 atoms, 4 bands, 597 irreducible k-points): 13 s on 4 vCPUs (AMD EPYC).", "Together these used 23 vCPU-minutes."]}}